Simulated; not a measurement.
{"formula": "Sr3Co2NbO9", "space_group": "C2", "property": "lattice thermal conductivity", "of": {"temperature_K": 300}, "method": {"name": "harmonic phonons by finite displacements in r²SCAN+U", "program": "Our DFT code for the forces and phonopy 4.13 for the interpolation, with our own scripts for the force constants and sums", "known_error": "In our tests of r²SCAN, 11 of 136 crystals with a measured structure had an imaginary mode, and in 7 crystals whose lowest mode was at 20i to 73i cm⁻¹, VASP's lay within 9 cm⁻¹ of it."}, "notes": ["Wavevectors q are in the reciprocal axes of the conventional cell.", "The remaining notes are on the crystal's structure and ground state.", "In our tests on oxides, the gap in r²SCAN with a U missed measured ones by 0.5 eV on average, and was about as often too wide as too narrow.", "r²SCAN+U can choose the wrong magnetic order, or give one to a crystal that really has none.", "With a U, an order of the d orbitals can distort a crystal far more than it really does."], "caution": "Some of these results are doubtful; see the notes after them.", "structure": {"cell": {"a": 9.607, "b": 5.559, "c": 6.803, "beta": 90.53}, "sites": [["Sr", "2a", 0, 0, 0], ["Sr", "4c", 0.1655, 0.5006, 0.3239], ["Co", "4c", 0.1667, 0.5024, 0.8389], ["Nb", "2b", 0, 0.0051, 0.5], ["O", "2a", 0, 0.4845, 0], ["O", "4c", 0.0824, 0.7708, 0.6727], ["O", "4c", 0.0851, 0.273, 0.6656], ["O", "4c", 0.1669, 0.0114, 0.3352], ["O", "4c", 0.25, 0.2051, 0.9941]], "relaxed_in": "r²SCAN+U (U = 2.3 eV on Co)", "starting_structure": "a calculated one from the Alexandria database"}, "values": {"conductivity_W_per_m_K": null}, "ground_state": {"method": "r²SCAN+U", "program": "our DFT code", "energy_above_hull_meV_per_atom": 36, "magnetic_order": "antiferromagnetic"}, "notes_on_the_results": {"notes": ["No conductivity was calculated, since the Boltzmann equation needs every phonon to be real.", "There are imaginary modes at 3 of the 6 wavevectors that were calculated. The lowest calculated mode is 209i cm⁻¹ at the zone-boundary point q = (1, 0, 0). It has 81% of its kinetic energy on O and 14% on Co. O moves furthest. So the crystal would distort at 0 K, unless zero-point motion prevents it. Heat can make such a structure stable, which harmonic phonons can't show.", "Its d or f orbitals are ordered, and how its modes split depends on which of their states the search found.", "The remaining notes are on the crystal's structure and ground state.", "The crystal's relaxation began in space group P-3m1 with 15 atoms in the primitive cell, and didn't keep that symmetry."]}, "run_times": {"this_property": ["Our DFT code, r²SCAN+U single point, 213 runs (spin-polarised): from 55 s (30 atoms, 144 k-points) to 5.6 min (60 atoms, 72 k-points) on 16 vCPUs, summing to 10 h.", "Our DFT code, PBEsol+U single point, 2 runs (30 atoms, 24 k-points, spin-polarised): 43 to 50 s each on 4 vCPUs (Intel Xeon).", "Our DFT code, PBEsol+U single point, 2 runs (30 atoms, spin-polarised): 45 s (128 k-points) and 49 s (120 k-points) on 16 vCPUs (Intel Xeon).", "Our DFT code, PBEsol+U search for the lowest filling of the orbitals (30 atoms, 8 k-points, spin-polarised, light settings): 2.4 min on 4 vCPUs (Intel Xeon).", "Our DFT code, PBEsol+U relaxation (30 atoms, 60 k-points, spin-polarised, 7 steps): 67 s on 16 vCPUs (Intel Xeon).", "Our DFT code, PBEsol+U single point with band energies, 2 runs (30 atoms, 120 k-points, spin-polarised): 41 s (bands at 5 k-points) and 2.7 min (bands at 122 k-points) on 16 vCPUs (Intel Xeon).", "phonopy, phonon spectrum and thermal properties from given force constants (15 atoms): 1 s on 4 vCPUs (AMD EPYC).", "phonopy, phonon density of states from given force constants (15 atoms): 1 s on 4 vCPUs (AMD EPYC).", "Together these used 168 vCPU-hours."]}}